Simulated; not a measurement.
{"formula": "NaAuO2", "space_group": "Cmcm", "property": "spin–orbit splittings at the band edges", "method": {"name": "r²SCAN with spin–orbit coupling", "program": "dft", "known_error": "In our tests on 11 semiconductors with no atom heavier than tellurium, r²SCAN's split-off energies were typically 5% under the measured ones (in Carrier and Wei, arXiv:cond-mat/0403409), while its gaps are usually too narrow, and its spin splittings have had only one test against measurement (Sakano et al., arXiv:1205.3005)."}, "notes": ["The bands, and so the gap, were made self-consistent with spin–orbit coupling, with no atom moved.", "The crystal has an inversion, which with time reversal keeps every level twofold, so no band's spins are split.", "Coordinates of k are in the reciprocal axes of the conventional cell.", "The remaining notes are on the crystal's structure and ground state.", "A real form can lie above another if it is made at high pressure or temperature. DFT can also misrank two forms, as r²SCAN puts rutile above anatase, and hcp Co above bcc.", "In our tests on compounds of Rh, Ir, Pd, Pt or Au with oxygen or a halogen, the gap in r²SCAN was typically 30 to 50% narrower than HSE06's, which may itself be too wide."], "values": {"r²SCAN_gap_without_the_coupling_eV": 1.48, "r²SCAN_gap_with_the_coupling_eV": 1.52, "valence_top_at": "Γ", "conduction_bottom_at": "near k = (0, 1, 0.48)", "valence_spin_splitting_meV": 0, "valence_spin_splitting_coefficient_α_eV_Å": 0, "conduction_spin_splitting_meV": 0, "conduction_spin_splitting_coefficient_α_eV_Å": 0}, "structure": {"cell": {"a": 3.549, "b": 11.238, "c": 5.885}, "sites": [["Na", "4c", 0, 0.2163, 0.25], ["Au", "4c", 0, 0.4967, 0.25], ["O", "8f", 0, 0.3786, 0.5069]], "relaxed_in": "r²SCAN", "starting_structure": "a calculated one from the Materials Project"}, "ground_state": {"method": "r²SCAN", "program": "dft", "energy_above_hull_meV_per_atom": 51, "magnetic_order": "none"}, "notes_on_the_results": {"notes": ["Without the coupling, neither edge is a threefold level that lies clear of the other bands, so no split-off energy is given.", "The remaining notes are on the crystal's structure and ground state.", "The crystal lies 51 meV per atom above another structure of this formula, one built by analogy with a form of NaAuSe₂, in space group P2_1/c."]}, "run_times": {"this_property": ["r²SCAN+SOC single point with band energies (8 atoms, 80 k-points, with a search for the band edges over many further k-points): 13 s on 16 vCPUs (AMD EPYC)."]}}